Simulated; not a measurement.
{"formula": "ScVCu4Al2", "space_group": "P4/mmm", "property": "magnetocrystalline anisotropy and orbital moments", "method": {"name": "r²SCAN with spin–orbit coupling, in the projected form, by second variation, summed by tetrahedra", "program": "dft", "known_error": "On 20 ferromagnetic metals in our tests, given their measured structures and orders, it had the measured easy direction for 16 and the anisotropy constant within a factor of two for 10, but another order can reverse its sign. r²SCAN has no unique form for spins that can tilt. On 60 random magnets with small cells, in the DFT code but with smearing, older PAW data and coarser k-meshes, the spin–orbit part in its multicollinear form, which we trust less, differed from the projected form's by a median of 21%, and had the other sign for 6. In the projected form, second variation came within 10% of self-consistent runs for 56 of the 58 of those that had both."}, "notes": ["In the calculated order, spins are opposed in half of the V–V pairs at 4.29 Å and in all at 6.01 Å. The real crystal's pattern can be another.", "The anisotropy is for 0 K, and includes the dipolar energy. We haven't tested the orbital moments against measurements.", "The remaining notes are on the crystal's structure and ground state.", "r²SCAN can give a metal moments that are too large, or that the real one lacks, and can choose the wrong order."], "caution": "The crystal's structure or ground state is in some doubt; see the notes after the results.", "values": {"anisotropy_constant_MJ_per_m3": 0.079, "anisotropy_energy_meV_per_magnetic_atom": 0.055, "easy_axis": "c", "hard_axis": "a", "direction_is_clear_of_the_k_point_error": true, "orbital_moments_μB": {"spins along c": {"V": -0.027, "Cu": 0.002}, "spins along b": {"V": -0.022, "Cu": 0.003}}}, "structure": {"cell": {"a": 4.286, "c": 6.006}, "sites": [["Sc", "1a", 0, 0, 0], ["V", "1d", 0.5, 0.5, 0.5], ["Cu", "4i", 0, 0.5, 0.2609], ["Al", "1b", 0, 0, 0.5], ["Al", "1c", 0.5, 0.5, 0]], "relaxed_in": "r²SCAN", "starting_structure": "a calculated one from the Open Quantum Materials Database"}, "ground_state": {"method": "r²SCAN", "program": "dft", "energy_above_hull_meV_per_atom": 70, "magnetic_order": "antiferromagnetic"}, "notes_on_the_results": {"notes": ["Spin–orbit coupling is added to the collinear state by second variation. In r²SCAN the spin moments within atomic spheres are V ±1.85; Cu ±0.03 and 0.00 μB.", "The easiest direction is c. Spins along b cost 0.055 meV per magnetic atom more, and along a, the hardest, 0.097. The barrier between the first two is K = 0.079 MJ/m³, to within about 0.004 from the k-points and how they are summed. The order has less symmetry than the crystal, and this is for the domain whose spins are reversed by the shortest step along b and kept by that along a.", "In meV per magnetic atom, the energy along b less that along c is made of +0.043 from spin–orbit coupling in second variation with smearing, +0.005 from removing the smearing and +0.007 from the dipolar fields between the atoms (without a sample's shape). Half the change in each element's spin–orbit energy is Sc −0.001, V +0.032, Cu +0.012, Al +0.000. That splits what two elements cause together equally between them, and would add up to the first part if second order were exact.", "Orbital moments are means over a site's atoms, projected on orthogonalised (Löwdin) atomic orbitals, in second variation, and positive where parallel to the atom's spin.", "The dipolar part is summed over the spin density of the run without spin–orbit coupling. It leaves out each atom's field on itself, taking an atom to be all the points that lie nearest to it. With touching spheres as the atoms, it would be +0.006 meV per magnetic atom, in place of +0.007.", "In its projected form, r²SCAN sees the spin density only along the direction that is being tested, so a tilt of the spins away from that direction has no exchange field.", "The finest k-mesh has 1,800 points. The directions' energies are summed on it by tetrahedra, which have no smearing but converge more slowly with the k-mesh. The density, the spin and orbital moments and the elements' shares have a Gaussian smearing of 0.1 eV. The PAW data and the cutoff, of 495 eV, are the defaults of the DFT code.", "The remaining notes are on the crystal's structure and ground state.", "In its magnetic order, a distortion strains the crystal by up to 0.5%, which is averaged out in the structure that is given."]}, "run_times": {"this_property": ["r²SCAN single point (16 atoms, 225 k-points, spin-polarised): 60 s on 8 vCPUs (Intel Xeon).", "NumPy and SciPy, dipolar sum over the spin density: 13 s on 8 vCPUs (Intel Xeon).", "r²SCAN single point with force-theorem magnetic anisotropy, continued from the converged state (16 atoms, 225 k-points, 1,800-point k-mesh for the non-self-consistent bands, spin-polarised): 9.4 min on 8 vCPUs (Intel Xeon).", "Together these used 85 vCPU-minutes."]}}